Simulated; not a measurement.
{"formula": "C16H10N4", "space_group": "C2", "property": "electric field gradients and quadrupole couplings", "method": {"name": "r²SCAN+rVV10", "program": "dft", "known_error": "In our tests on 74 crystals, 83 quadrupole couplings of various elements lay typically 10% from the measured ones, and within 25% four times in five, though small ones can be far off."}, "notes": ["The gradients are for atoms at rest. Vzz is the tensor's principal value of largest size. A coupling is the size of eQVzz/h, for the isotope's tabulated quadrupole moment Q (Stone, IAEA, INDC(NDS)-0833, 2021). A site's number counts its element's sites in the structure's order.", "Our tests had no ²H, and no ¹⁴N in a molecule. Where water or a CH₃, NH₃ or NH₄ group turns, a measured coupling is an average, and can be far smaller.", "The remaining notes are on the crystal's structure and ground state.", "In a crystal of molecules, the gap in r²SCAN+rVV10 was typically 35 to 45% narrower than by G₀W₀ in our tests."], "caution": "Some of these results are doubtful; see the notes after them.", "values": {"sites": {"C1": {"Vzz_1e21_V_per_m2": 3.25, "asymmetry": 0.2}, "C2": {"Vzz_1e21_V_per_m2": 2.99, "asymmetry": 0.8}, "C3": {"Vzz_1e21_V_per_m2": 2.56, "asymmetry": 0.18}, "C4": {"Vzz_1e21_V_per_m2": 3.19, "asymmetry": 0.32}, "C5": {"Vzz_1e21_V_per_m2": 2.89, "asymmetry": 0.71}, "C6": {"Vzz_1e21_V_per_m2": 3.17, "asymmetry": 0.12}, "C7": {"Vzz_1e21_V_per_m2": 2.89, "asymmetry": 0.28}, "C8": {"Vzz_1e21_V_per_m2": 3.58, "asymmetry": 0.12}, "H1": {"Vzz_1e21_V_per_m2": 2.89, "asymmetry": 0.08, "isotope": "2H", "quadrupole_coupling_size_MHz": 0.2, "highest_NQR_line_MHz": 0.154}, "H2": {"Vzz_1e21_V_per_m2": 2.74, "asymmetry": 0.08, "isotope": "2H", "quadrupole_coupling_size_MHz": 0.189, "highest_NQR_line_MHz": 0.146}, "H3": {"Vzz_1e21_V_per_m2": 2.8, "asymmetry": 0.07, "isotope": "2H", "quadrupole_coupling_size_MHz": 0.193, "highest_NQR_line_MHz": 0.149}, "H4": {"Vzz_1e21_V_per_m2": 2.88, "asymmetry": 0.04, "isotope": "2H", "quadrupole_coupling_size_MHz": 0.199, "highest_NQR_line_MHz": 0.151}, "H5": {"Vzz_1e21_V_per_m2": 2.83, "asymmetry": 0.04, "isotope": "2H", "quadrupole_coupling_size_MHz": 0.196, "highest_NQR_line_MHz": 0.149}, "N1": {"Vzz_1e21_V_per_m2": -9.53, "asymmetry": 0.26, "Vzz_axis": "at 59° to its shortest bond (to C)", "isotope": "14N", "quadrupole_coupling_size_MHz": 4.71, "highest_NQR_line_MHz": 3.84}, "N2": {"Vzz_1e21_V_per_m2": -9.28, "asymmetry": 0.33, "Vzz_axis": "at 55° to its shortest bond (to C)", "isotope": "14N", "quadrupole_coupling_size_MHz": 4.58, "highest_NQR_line_MHz": 3.82}}}, "structure": {"cell": {"a": 22.183, "b": 3.778, "c": 6.871, "beta": 105.51}, "sites": [["C", "4c", 0.0287, 0, 0.4635], ["C", "4c", 0.0746, 0.149, 0.214], ["C", "4c", 0.0874, 0.8805, 0.5857], ["C", "4c", 0.0974, 0.7232, 0.7783], ["C", "4c", 0.139, 0.9217, 0.5005], ["C", "4c", 0.1562, 0.6141, 0.8824], ["C", "4c", 0.1989, 0.8107, 0.6119], ["C", "4c", 0.2071, 0.6577, 0.798], ["H", "4c", 0.058, 0.6867, 0.8407], ["H", "4c", 0.0673, 0.2493, 0.0613], ["H", "4c", 0.1636, 0.4931, 0.0301], ["H", "4c", 0.2378, 0.8444, 0.5464], ["H", "4c", 0.2533, 0.5672, 0.8798], ["N", "4c", 0.0224, 0.1273, 0.2797], ["N", "4c", 0.1318, 0.0614, 0.3132]], "relaxed_in": "r²SCAN+rVV10", "starting_structure": "a measured one from the Crystallography Open Database"}, "ground_state": {"method": "r²SCAN+rVV10", "program": "dft", "energy_above_hull_meV_per_atom": 223, "magnetic_order": "none"}, "notes_on_the_results": {"notes": ["By Löwdin's projections, N1's p orbital along the axis of Vzz holds 1.62 electrons, and the two across it 1.15 each on average; N2's p orbital along the axis of Vzz holds 1.62 electrons, and the two across it 1.14 each on average. These counts move charge from anions to cations, so they compare only between sites with like neighbours, and to about 0.03 electron. In our tests such counts followed large changes of a gradient, but not always those of about 10%.", "Where the asymmetry is near 1, Vzz's sign and axis say little.", "The remaining notes are on the crystal's structure and ground state.", "Its volume ends 6% smaller than in the measured structure from which it began. The calculation leaves out thermal and zero-point expansion."]}, "run_times": {"this_property": ["r²SCAN+rVV10 single point with electric field gradients (30 atoms, 160 k-points): 12 s on 16 vCPUs (AMD EPYC).", "r²SCAN+rVV10 single point (30 atoms, 160 k-points): 19 s on 16 vCPUs (AMD EPYC).", "Together these used 8.3 vCPU-minutes."]}}